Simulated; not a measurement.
{"formula": "La2NiMnO6", "space_group": "Fm-3m", "property": "effective masses", "method": {"name": "r²SCAN+U without spin–orbit coupling or phonons, as the bare bands' conductivity masses, averaged over each edge's carriers at 300 K", "program": "The DFT code and BoltzTraP2 26.3.1", "known_error": "We have no test on magnets, whose masses depend strongly on the functional and the U."}, "notes": ["The distance to the next band is the least at one k-point, among the states within 0.1 eV of the edge.", "A density-of-states mass is that of one band with both spins which would hold as many carriers.", "The moments are held in their order, which a real crystal may have lost at 300 K. Another order, even of nearly the same energy, can halve or double a heavy mass.", "These masses can depend strongly on the U, and with the same U two codes differed by a quarter in one of our tests. Real carriers in such a crystal may hop as small polarons, which are left out.", "The remaining notes are on the crystal's structure and ground state.", "In our tests on oxides, the gap in r²SCAN with a U missed measured ones by 0.5 eV on average, and was about as often too wide as too narrow.", "r²SCAN+U can choose the wrong magnetic order, or give one to a crystal that really has none."], "caution": "The crystal's structure or ground state is in some doubt; see the notes after the results.", "structure": {"cell": {"a": 7.716}, "sites": [["La", "8c", 0.25, 0.25, 0.25], ["Ni", "4a", 0, 0, 0], ["Mn", "4b", 0.5, 0.5, 0.5], ["O", "24e", 0.2564, 0, 0]], "relaxed_in": "r²SCAN+U (U = 2.4 eV on Ni and 1.7 eV on Mn)", "starting_structure": "a calculated one from the Open Quantum Materials Database"}, "values": {"electron_mass_mₑ": 0.79, "electron_density_of_states_mass_mₑ": 1.1, "effective_density_of_conduction_states_at_300_K_per_cm3": 3e+19, "conduction_bottom_at": "X", "distance_to_the_next_conduction_band_of_its_spin_eV": 1.73, "distance_to_the_conduction_bottom_of_the_other_spin_eV": 1.18, "hole_mass_mₑ": 0.64, "hole_density_of_states_mass_mₑ": 4.4, "effective_density_of_valence_states_at_300_K_per_cm3": 2.3e+20, "valence_top_at": "L", "distance_to_the_next_valence_band_of_its_spin_eV": 0.0, "distance_to_the_valence_top_of_the_other_spin_eV": 0.75}, "ground_state": {"method": "r²SCAN+U", "program": "dft", "energy_above_hull_meV_per_atom": 34, "magnetic_order": "ferromagnetic"}, "notes_on_the_results": {"notes": ["Two bands of one spin meet at the valence top, to within 5 meV.", "The remaining notes are on the crystal's structure and ground state.", "The crystal lies 34 meV per atom above another structure of this formula, one from the Materials Project in space group P2_1/c."]}, "run_times": {"this_property": ["r²SCAN+U single point with band energies (10 atoms, 8×8×8 k-mesh, bands at 22 k-points, spin-polarised): 10 s on 4 vCPUs (AMD EPYC).", "r²SCAN+U single point with band energies, 5 runs (10 atoms, 8×8×8 k-mesh, spin-polarised): from 12 s (bands at 132 k-points) to 21 s (bands at 320 k-points) on 16 vCPUs (AMD EPYC), summing to 71 s.", "BoltzTraP2, band interpolation and Boltzmann transport (10 atoms, 3 bands, 615 irreducible k-points): 21 s on 4 vCPUs (AMD EPYC).", "Together these used 21 vCPU-minutes."]}}